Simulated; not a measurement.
{"formula": "TaV3Se8", "space_group": "P-6m2", "property": "relaxed structure and formation energy", "method": {"name": "r²SCAN+rVV10", "program": "dft", "known_error": "On layered crystals in our tests, it missed measured formation enthalpies by 0.08 eV per atom and volumes by 1.9% on average. Its competing phases and elements may have used any of our builds. Put on one zero, their energies agreed within 0.13 meV per atom in nine of ten, but about one magnetic run in fifty ended in another state."}, "notes": ["The values with spin–orbit coupling rest on a further run, with no atom moved and the spins started along c. All the others leave it out.", "The hull is built from a list of measured and predicted phases of these elements, in the same method. Most of those were relaxed by a learned potential and then loosely by DFT, which in a few left the potential's cell as it was.", "In our tests the cohesive energies of 22 transition metals missed by 0.4 eV per atom on average, and a compound carries its elements' errors in proportion.", "The states at the Fermi level are averaged over about 0.1 eV.", "A label such as V1 counts that element's sites, in the structure's order.", "The formation energy is relative to bcc Ta, bcc V and trigonal Se.", "Without a U, r²SCAN+rVV10 can turn an insulating sulfide or selenide with moments into a metal, as r²SCAN did GaV₄S₈ in our tests, though most such metals had no gap in HSE06 either.", "r²SCAN+rVV10 can give a metal moments that are too large, or that the real one lacks, and can choose the wrong order."], "caution": "Some of these results are doubtful; see the notes after them.", "structure": {"cell": {"a": 3.374, "c": 25.527}, "sites": [["Ta", "1a", 0, 0, 0], ["V", "1d", "1/3", "2/3", 0.5], ["V", "2h", "1/3", "2/3", 0.2522], ["Se", "2g", 0, 0, 0.4384], ["Se", "2h", "1/3", "2/3", 0.0663], ["Se", "2i", "2/3", "1/3", 0.1905], ["Se", "2i", "2/3", "1/3", 0.3136]], "relaxed_in": "r²SCAN+rVV10", "before_relaxation": {"source": "a calculated one, made by putting other elements into a structure from the Materials Project or the Crystallography Open Database and relaxing it with the learned potential PET-OMat", "space_group": "P-6m2", "cell": {"a": 3.383, "c": 28.546}, "sites": [["Ta", "1a", 0, 0, 0], ["V", "1d", "1/3", "2/3", 0.5], ["V", "2h", "1/3", "2/3", 0.2571], ["Se", "2g", 0, 0, 0.4444], ["Se", "2h", "1/3", "2/3", 0.0599], ["Se", "2i", "2/3", "1/3", 0.2014], ["Se", "2i", "2/3", "1/3", 0.3128]]}}, "values": {"formation_energy_eV_per_atom": -0.866, "energy_above_hull_meV_per_atom": 29, "cohesive_energy_eV_per_atom": 4.6, "band_gap_eV": 0.0, "states_at_fermi_level_per_eV_per_atom": 0.15, "unenhanced_sommerfeld_coefficient_mJ_per_K2_per_mol_of_atoms": 0.35, "density_g_per_cm3": 6.37, "volume_Å3_per_atom": 20.97, "magnetic_order": "ferrimagnetic", "kind_of_order_is_decided_in_this_method": false, "net_moment_μB_per_formula_unit": 1.73, "formation_energy_with_spin_orbit_eV_per_atom": -0.866, "band_gap_with_spin_orbit_eV": 0.0, "states_at_fermi_level_with_spin_orbit_per_eV_per_atom": 0.14, "dimensions_of_bonding": 2, "is_polar": false, "nearest_neighbours_Å": {"V–Se": 2.5, "Ta–Se": 2.58}, "neighbours": {"Ta": "6 Se at 2.58 Å and 6 Ta at 3.37 Å [TaSe₆ trigonal prism]", "V1 and V2": "6 Se at 2.50 Å [VSe₆ trigonal prism]", "Se1, Se3 and Se4": "3 V at 2.50 Å", "Se2": "3 Ta at 2.58 Å"}, "shortest_distances_of_other_pairs_Å": {"V–V": 3.37}, "lowest_mixture_of_other_formulas": [{"formula": "V5Se8", "space_group": "C2/m", "share_of_atoms": 0.635, "formation_energy_eV_per_atom": -0.987, "structure_is_from": "the Materials Project"}, {"formula": "TaSe3", "space_group": "P2_1/m", "share_of_atoms": 0.333, "formation_energy_eV_per_atom": -0.762, "structure_is_from": "the Materials Project"}, {"formula": "V2Se9", "space_group": "C2/c", "share_of_atoms": 0.032, "formation_energy_eV_per_atom": -0.471, "structure_is_from": "the Materials Project"}], "energy_above_that_mixture_meV_per_atom": 29}, "notes_on_the_results": {"notes": ["DFT reaches this structure both by itself and after a learned potential has taken the relaxation's first steps. No distortion of lower symmetry was looked for, except any that an order of spins or orbitals brings, so the crystal may be unstable against one.", "Through its 6 Se, Ta shares edges with 6 Ta. Through its 6 Se, each V shares edges with 6 V.", "The strongest bonds, judged by their lengths, form layers, and the shortest contact between those is Se–Se at 3.72 Å.", "Another structure of this formula, one from Alexandria in space group R-3m, lies 12 meV per atom below the crystal. That structure has a formation energy of −0.878 eV per atom and 21.7 Å³ per atom, and is listed with 12 atoms in its primitive cell. On its own mesh of k-points, that structure's gap is zero in r²SCAN+rVV10 (a full calculation may find another magnetic order, and a gap that differs by about 1 eV).", "The magnetic order is undecided, since the lowest states are too close to rank with confidence."]}, "run_times": {"relaxation_and_ground_state": ["r²SCAN+rVV10 single point, 13 runs: from 16 s (12 atoms, 49 k-points, spin-polarised) to 3.6 min (24 atoms, 144 k-points, spin-polarised, light settings) on 4 vCPUs, summing to 15 min.", "r²SCAN+rVV10 single point, 7 runs (spin-polarised, light settings): from 10 s (12 atoms, 288 k-points) to 90 s (48 atoms, 72 k-points) on 16 vCPUs, summing to 6.4 min.", "r²SCAN+rVV10 single point, 4 runs (24 atoms, 144 k-points, spin-polarised, light settings): 3 to 6 s each on one H100 GPU, summing to 20 s.", "r²SCAN+rVV10 relaxation, 2 runs (12 atoms, spin-polarised): 5 s (450 k-points, 2 steps) and 8 s (242 k-points, 9 steps) on one H100 GPU.", "r²SCAN+rVV10 relaxation, 3 runs (12 atoms, spin-polarised): from 28 s (64 k-points, 6 steps) to 76 s (242 k-points, 2 steps) on 4 vCPUs, summing to 2.5 min.", "r²SCAN+rVV10 relaxation, 2 runs (spin-polarised): 23 s (12 atoms, 450 k-points, 2 steps) and 52 s (24 atoms, 225 k-points, 4 steps) on 16 vCPUs (AMD EPYC).", "r²SCAN+rVV10 single point with band energies (12 atoms, 450 k-points, bands at 104 k-points, spin-polarised): 34 s on 16 vCPUs (AMD EPYC).", "r²SCAN+rVV10 single point with density of states (12 atoms, 162 k-points, 1,296-point k-mesh for the density of states, spin-polarised): 4 s on one H100 GPU.", "r²SCAN+rVV10+SOC single point with density of states (12 atoms, 162 k-points, 1,296-point k-mesh for the density of states): 35 s on one H100 GPU.", "Together these used 3.4 vCPU-hours and 72 s of an H100."]}}